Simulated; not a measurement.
{"material": "amorphous SiO₂/largely crystalline HfO₂ with an oxide layer of 75% Sr and 25% La", "family": "dipole layers between amorphous silica and largely crystalline hafnia", "design": {"dopant": "La", "codopant": "Sr", "share": 75}, "added_cations_1e14_per_cm2": {"La": 1.81, "Sr": 5.44}, "method": "Learned potentials made this structure. NEP89 quenched the two films, and PET-MAD relaxed them, and then, with every mass set to 25 u, melted the middle of the stack at 5000 K, held it at 3200 K for 4.5 ps, cooled it to 1400 K in 9 ps and then to 100 K, and relaxed it. r²SCAN at 500 eV (PAW, Γ point, dipole correction) then relaxed it for up to 12 steps, towards 0.12 eV/Å. Atoms tagged 0 stayed where the potentials put them, and those tagged 2 moved as one body. The undoped stacks' and crystalline oxides' values were calculated beforehand in the DFT code, with the same PAW files. A threshold shift is the vacuum step of a blank, which is the same stack with a layer of HfO₂, less this stack's.", "check_against_measurements": "This method missed its check: for six elements, differences between mean shifts were 0.32 V off, where 0.25 was allowed and predicting no change gives 0.44. That supports a large change's direction, and not its size. The other quantities are unchecked. Measured with Sr alone, in other stacks: the most negative of five caps of unknown dose (Kirsch et al., Applied Physics Letters, 2008), whose shifts were 0.25 to 0.6 V in size (Sivasubramani et al., VLSI Symposium 2007).", "limits": "There is no silicon channel, gate metal or fixed charge, and the layer was put at the interface by hand. The potentials have no explicit long-range electrostatics. PET-MAD's energies favour large dipoles more than r²SCAN's do, so it probably exaggerates differences between layers. The slab's free faces can set its gap. The melt's height is fixed by an assumed volume for each oxide, which the added thickness mostly repeats.", "note": "This is one small glass. Its step scatters from glass to glass by 0.6 to 1.2 V, depending on the layer, so only the mean of many is a prediction. A state's shares are as the DFT code divides it among the atoms, and another division would give other shares.", "zero_of_the_shifts": "The blank only adds HfO₂ to HfO₂, which should shift nothing, yet its vacuum step lies 0.26 ± 0.05 V from that of the stack with no layer, for an unknown cause. So the zero of these shifts is unsure by about that much, and those from the blank were mostly more negative than the measured ones.", "threshold_shift_of_all_cells_V": {"mean": -1.017, "standard_error": 0.077, "cells": 128, "mean_from_the_stack_with_no_layer": -0.752}, "r2SCAN": {"vacuum_step_hafnia_less_silica_eV": 0.022, "slab_gap_eV": 4.12, "highest_filled_state_shares": {"O": 0.95, "Si": 0.0, "Hf": 0.04, "Sr": 0.0, "La": 0.0}, "lowest_empty_state_shares": {"O": 0.61, "Si": 0.17, "Hf": 0.02, "Sr": 0.1, "La": 0.1}, "threshold_shift_V": -1.547, "largest_force_left_eV_per_angstrom": 0.1, "dopants": {"La": {"effective_coordination_number": 6.21, "oxygen_bond_angstrom": 2.478, "share_of_its_oxygens_on_Si": 0.46, "share_of_its_oxygens_on_Hf": 0.69}, "Sr": {"effective_coordination_number": 5.67, "oxygen_bond_angstrom": 2.544, "share_of_its_oxygens_on_Si": 0.68, "share_of_its_oxygens_on_Hf": 0.4}}, "Si_O_Si_bridges": 41, "oxygens_on_one_Si": 14, "O_O_bonds": 0}, "structure_from_the_learned_potentials": {"cell_angstrom": [10.5, 10.5, 29.0], "elements": "O Si Si O O O Si O O O O Si O Si Si O Si Si O O O Si Si O O O O O O O O O Si O O O Si Si O O O Si O O O O Si O Si O Si O O O O Si O O Si Si O O Si Si O O Si O Si O O O Hf O O Hf O O Hf O O O Hf Hf Hf O O Hf O O Hf O O Hf O O O Hf O O O O O O Hf Hf O O O O O O O O O O O Hf Hf O O O O O O Hf Hf O O Hf O O Hf Hf Hf O O O O Hf O Hf Hf Hf Sr Sr Sr Sr O Sr Sr O O O O O O La O O La", "tags": "11011110011110101111101110110111100101000000001100000110011111001001000012212211222112212211122211111112211121121222122111212212221122222111122111111111111111111", "positions_angstrom": [[1.398, 2.407, 9.52], [2.002, 8.303, 9.393], [0.545, 3.571, 8.798], [0.4, 1.889, 12.025], [10.161, 4.292, 10.017], [8.997, 0.757, 13.586], [3.292, 3.741, 13.018], [4.433, 6.752, 5.211], [5.133, 9.379, 5.707], [7.262, 9.604, 9.565], [4.852, 5.478, 9.492], [8.673, 4.986, 10.447], [5.847, 5.521, 14.83], [8.955, 9.348, 6.848], [3.884, 8.903, 13.506], [5.259, 4.156, 5.267], [0.981, 8.287, 12.406], [5.49, 6.992, 15.366], [3.842, 10.028, 14.633], [4.853, 3.386, 12.892], [8.522, 5.049, 12.017], [8.358, 6.497, 8.101], [3.838, 10.329, 10.846], [8.802, 4.152, 15.104], [2.426, 3.504, 11.597], [4.256, 7.725, 7.648], [8.788, 6.438, 9.657], [2.47, 8.214, 13.106], [6.817, 6.023, 8.025], [3.164, 5.328, 13.356], [0.067, 7.14, 13.027], [6.805, 7.751, 16.014], [6.246, 0.382, 9.249], [9.848, 2.943, 7.824], [9.446, 10.3, 8.062], [4.434, 9.469, 12.07], [4.066, 5.213, 5.645], [1.728, 2.132, 11.097], [5.896, 3.523, 7.677], [5.955, 1.586, 5.752], [10.474, 4.151, 5.534], [6.244, 3.152, 6.131], [1.408, 8.662, 7.885], [2.59, 8.597, 5.644], [10.284, 9.016, 5.922], [8.441, 7.936, 7.421], [9.997, 3.892, 16.14], [9.396, 0.213, 10.808], [6.064, 0.06, 6.365], [7.864, 3.404, 5.945], [1.165, 8.214, 6.352], [2.559, 4.74, 5.197], [1.379, 4.453, 7.701], [7.54, 1.411, 9.189], [2.689, 0.863, 11.305], [1.242, 4.994, 6.149], [0.971, 6.608, 6.18], [2.592, 6.76, 9.312], [9.962, 0.532, 12.33], [8.582, 0.127, 9.428], [5.101, 0.69, 10.32], [7.243, 4.309, 9.868], [9.262, 3.897, 6.609], [3.867, 6.323, 8.438], [3.2, 9.365, 9.708], [5.434, 0.229, 7.865], [4.122, 8.143, 6.05], [1.074, 8.259, 10.728], [6.134, 4.733, 8.739], [9.126, 5.378, 7.251], [7.634, 10.082, 6.208], [3.843, 5.244, 7.244], [3.839, 2.45, 18.373], [5.564, 7.742, 21.986], [5.563, 10.465, 21.792], [0.426, 2.441, 18.549], [9.064, 7.741, 21.984], [7.316, 5.255, 23.747], [0.492, 7.737, 18.034], [9.576, 4.028, 17.742], [9.066, 10.465, 21.793], [0.313, 2.814, 23.797], [9.064, 3.962, 23.374], [9.174, 5.182, 19.574], [7.164, 2.207, 18.298], [3.813, 5.256, 23.747], [9.062, 2.491, 21.984], [3.829, 7.582, 18.428], [3.813, 8.064, 23.799], [7.314, 2.814, 23.803], [8.921, 10.27, 19.633], [0.312, 3.867, 19.969], [8.228, 9.495, 17.785], [9.065, 9.211, 23.376], [0.314, 8.063, 23.799], [0.315, 0.006, 23.75], [0.14, 9.157, 19.432], [2.082, 5.044, 19.677], [3.728, 6.401, 20.11], [5.641, 6.343, 18.305], [7.579, 3.838, 19.59], [5.448, 8.862, 18.129], [2.074, 3.68, 18.091], [0.313, 5.256, 23.747], [2.065, 3.961, 23.374], [7.236, 7.723, 18.394], [0.378, 6.42, 20.031], [5.448, 1.002, 18.204], [7.314, 0.004, 23.75], [3.758, 1.099, 20.115], [5.647, 3.548, 18.083], [9.066, 5.215, 21.79], [3.881, 3.905, 19.842], [2.065, 10.464, 21.792], [5.565, 5.216, 21.791], [5.565, 2.491, 21.987], [7.26, 9.012, 20.011], [5.565, 3.962, 23.374], [7.314, 6.627, 22.274], [2.046, 1.117, 18.109], [7.24, 1.1, 20.073], [9.059, 6.705, 18.061], [2.065, 2.49, 21.985], [2.102, 6.317, 18.002], [3.814, 2.815, 23.8], [3.814, 1.375, 22.275], [5.733, 4.903, 19.658], [7.315, 8.063, 23.801], [2.063, 5.215, 21.791], [2.064, 9.211, 23.375], [10.393, 8.555, 16.332], [3.768, 9.053, 19.986], [0.313, 6.626, 22.273], [5.565, 9.212, 23.376], [0.313, 1.376, 22.274], [2.064, 7.742, 21.983], [3.814, 0.005, 23.751], [0.141, 2.35, 16.245], [3.87, 2.652, 16.368], [2.067, 10.228, 19.632], [0.378, 1.093, 20.149], [7.313, 1.376, 22.276], [3.814, 6.627, 22.273], [5.468, 10.162, 19.754], [5.437, 5.728, 12.322], [5.714, 10.156, 16.167], [9.135, 6.809, 15.114], [0.299, 4.67, 12.946], [5.059, 7.803, 13.93], [2.276, 1.146, 15.449], [6.582, 3.242, 14.692], [4.142, 7.063, 16.288], [7.421, 6.348, 20.107], [0.461, 9.81, 12.75], [2.332, 3.07, 14.129], [7.323, 1.559, 16.325], [0.582, 5.032, 15.682], [9.264, 0.266, 16.022], [9.157, 1.349, 18.286], [2.247, 8.874, 18.029], [2.924, 4.844, 15.89]]}, "structure_after_r2SCAN": {"cell_angstrom": [10.5, 10.5, 29.0], "elements": "O Si Si O O O Si O O O O Si O Si Si O Si Si O O O Si Si O O O O O O O O O Si O O O Si Si O O O Si O O O O Si O Si O Si O O O O Si O O Si Si O O Si Si O O Si O Si O O O Hf O O Hf O O Hf O O O Hf Hf Hf O O Hf O O Hf O O Hf O O O Hf O O O O O O Hf Hf O O O O O O O O O O O Hf Hf O O O O O O Hf Hf O O Hf O O Hf Hf Hf O O O O Hf O Hf Hf Hf Sr Sr Sr Sr O Sr Sr O O O O O O La O O La", "tags": "11011110011110101111101110110111100101000000001100000110011111001001000012212211222112212211122211111112211121121222122111212212221122222111122111111111111111111", "positions_angstrom": [[1.398, 2.357, 9.416], [2.094, 8.416, 9.348], [0.545, 3.571, 8.798], [0.543, 2.063, 11.935], [10.193, 4.306, 10.005], [8.954, 1.117, 13.3], [3.588, 3.935, 12.592], [4.433, 6.752, 5.211], [5.133, 9.379, 5.707], [7.279, 9.734, 9.623], [4.86, 5.483, 9.474], [8.699, 4.972, 10.422], [6.2, 5.686, 14.468], [8.955, 9.348, 6.848], [4.107, 9.032, 13.27], [5.259, 4.156, 5.267], [1.097, 8.532, 12.361], [5.844, 7.163, 14.999], [4.254, 10.243, 14.287], [5.145, 3.601, 12.437], [8.538, 5.016, 11.985], [8.358, 6.497, 8.101], [3.889, 10.429, 10.666], [9.308, 4.374, 14.628], [2.649, 3.585, 11.232], [4.256, 7.725, 7.648], [8.798, 6.439, 9.654], [2.568, 8.515, 13.087], [6.817, 6.023, 8.025], [3.421, 5.529, 12.867], [0.206, 7.317, 12.85], [7.145, 7.976, 15.577], [6.271, 0.494, 9.218], [9.848, 2.943, 7.824], [9.446, 10.3, 8.062], [4.526, 9.421, 11.734], [4.066, 5.213, 5.645], [1.857, 2.205, 10.974], [5.896, 3.523, 7.677], [5.955, 1.586, 5.752], [10.474, 4.151, 5.534], [6.244, 3.152, 6.131], [1.408, 8.662, 7.885], [2.59, 8.597, 5.644], [10.284, 9.016, 5.922], [8.441, 7.936, 7.421], [10.439, 4.123, 15.728], [9.509, 0.402, 10.679], [6.064, 0.06, 6.365], [7.864, 3.404, 5.945], [1.165, 8.214, 6.352], [2.559, 4.74, 5.197], [1.379, 4.453, 7.701], [7.569, 1.5, 9.066], [2.735, 0.888, 11.255], [1.242, 4.994, 6.149], [0.971, 6.608, 6.18], [2.641, 6.845, 9.344], [10.032, 0.765, 12.19], [8.604, 0.231, 9.384], [5.119, 0.899, 10.244], [7.273, 4.308, 9.835], [9.262, 3.897, 6.609], [3.867, 6.323, 8.438], [3.27, 9.54, 9.464], [5.434, 0.229, 7.865], [4.122, 8.143, 6.05], [1.216, 8.539, 10.695], [6.134, 4.733, 8.739], [9.126, 5.378, 7.251], [7.634, 10.082, 6.208], [3.843, 5.244, 7.244], [4.242, 2.722, 17.959], [5.962, 8.055, 21.512], [5.96, 10.778, 21.318], [0.823, 2.715, 18.119], [9.461, 8.054, 21.51], [7.713, 5.568, 23.273], [0.898, 8.011, 17.613], [9.941, 4.282, 17.29], [9.464, 10.777, 21.319], [0.71, 3.127, 23.323], [9.461, 4.275, 22.9], [9.555, 5.474, 19.115], [7.556, 2.532, 17.81], [4.21, 5.569, 23.273], [9.459, 2.804, 21.51], [4.216, 7.868, 17.979], [4.21, 8.377, 23.325], [7.711, 3.126, 23.329], [9.291, 10.571, 19.191], [0.693, 4.172, 19.509], [8.558, 9.799, 17.312], [9.462, 9.524, 22.902], [0.712, 8.376, 23.325], [0.712, 0.319, 23.276], [0.511, 9.471, 18.956], [2.474, 5.331, 19.22], [4.13, 6.694, 19.648], [6.038, 6.63, 17.855], [7.969, 4.152, 19.118], [5.837, 9.151, 17.662], [2.477, 3.945, 17.664], [0.71, 5.569, 23.273], [2.462, 4.274, 22.9], [7.606, 8.007, 17.963], [0.757, 6.733, 19.552], [5.863, 1.292, 17.73], [7.711, 0.317, 23.276], [4.162, 1.388, 19.646], [6.009, 3.842, 17.656], [9.463, 5.528, 21.316], [4.264, 4.201, 19.408], [2.462, 10.777, 21.318], [5.962, 5.528, 21.317], [5.962, 2.803, 21.513], [7.655, 9.306, 19.565], [5.962, 4.275, 22.9], [7.711, 6.939, 21.8], [2.432, 1.381, 17.666], [7.631, 1.409, 19.599], [9.427, 6.985, 17.582], [2.462, 2.803, 21.511], [2.493, 6.591, 17.563], [4.211, 3.127, 23.326], [4.211, 1.688, 21.801], [6.115, 5.197, 19.208], [7.712, 8.376, 23.327], [2.46, 5.528, 21.317], [2.462, 9.524, 22.901], [10.778, 8.813, 15.916], [4.168, 9.352, 19.525], [0.71, 6.938, 21.799], [5.962, 9.525, 22.902], [0.71, 1.688, 21.8], [2.461, 8.055, 21.509], [4.211, 0.318, 23.277], [0.572, 2.59, 15.833], [4.23, 2.865, 15.955], [2.456, 10.507, 19.177], [0.781, 1.392, 19.696], [7.71, 1.689, 21.802], [4.211, 6.939, 21.799], [5.866, 10.46, 19.285], [5.716, 5.968, 12.046], [6.182, 10.472, 15.706], [9.398, 6.997, 14.911], [0.617, 4.893, 12.734], [5.3, 7.932, 13.579], [2.678, 1.344, 15.089], [7.277, 3.386, 13.875], [4.494, 7.26, 15.901], [7.815, 6.654, 19.647], [0.438, 10.012, 12.736], [2.665, 3.269, 13.737], [7.741, 1.917, 15.866], [1.024, 5.266, 15.302], [9.664, 0.504, 15.64], [9.551, 1.628, 17.844], [2.632, 9.153, 17.583], [3.356, 5.021, 15.492]]}, "run_times": ["melt and quench of 2 cells with the learned potential PET-MAD, 64 runs (161 atoms): 2,054 to 5,359 s each on 4 vCPUs (AMD EPYC, Intel Xeon).", "r²SCAN relaxation, 128 runs (161 atoms): 134 to 1,491 s each on 16 vCPUs (AMD EPYC, Intel Xeon).", "HSE06 single point, 4 runs (161 atoms): 350 to 534 s each on 16 vCPUs (AMD EPYC)."]}